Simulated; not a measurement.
{"material": "amorphous Zn₄₈Ga₂₂Sn₁₈In₁₂ oxide", "family": "amorphous oxide semiconductors", "design": {"base": "Zn", "second": "Sn", "second_percent": 18, "third": "In", "third_percent": 12, "fourth": "Ga", "fourth_percent": 22}, "nominal_atomic_percent": {"Ga": 9.36, "In": 5.11, "O": 57.45, "Sn": 7.66, "Zn": 20.43}, "method": "One cell of this glass, which learned potentials quenched from the melt and DFT then relaxed. One cell's values scatter about the glass's. Springs kept the hot anions from pairing. So fast a quench leaves more disorder than a real glass has, and the composition may really crystallise or unmix. VASP then calculated the cells in r²SCAN+rVV10 at one k-point, without spin. A cell counts as relaxed if no force is over 0.15 eV/Å. A learned potential proposes how the ions follow a strain or a field, and directions in which it slides are pinned. That can leave one cell's modulus a fifth too high. The moduli are Voigt's averages, an upper bound. Neighbours are counted within 1.32 times the cation's usual distance to its three nearest anions, and their means are over the cations. The mean bond length averages each kind of bond's median. The formation energy is from the elements' crystals and molecules, whose runs had their own cutoff and k-meshes, with no correction. The electrons' responses are plain r²SCAN's. ε∞ is from our DFT code, by perturbation theory on a 3×3×3 mesh, with the cells as VASP had relaxed them. The ions' part of κ is VASP's, with Born charges from a finite field at one k-point. The spectrum is VASP's, of independent electrons on a 3×3×3 mesh, with the empty bands raised by HSE06's shift. Tauc's line is fitted where α is 30,000 to 200,000 per cm, and no gap is given where it ends well below the cells' lowest transitions. The index is at 633 nm, from our DFT code's ε∞, with that spectrum's dispersion.", "check_against_measurements": {"summary": "Against measurements on dense films and bulk glasses of oxides and oxynitrides, this method's mean error, and its root-mean-square error in a change, were: density 1% low and 5% (45 cases); Young's modulus 18% low and 21% (29 cases); index 1% high and 3% (34 cases); dielectric constant κ 3% low and 37% (76 cases); Tauc gap 13% low and 23% (31 cases, and 1 with no value). Over amorphous materials of all sorts, they were 1% high and 2% for 50 bond lengths, and 1% high and 13% for 53 coordination numbers. No formation energy or thermal conductivity was compared. Those cases had ε∞ from VASP's finite field at one k-point, so the index and κ with our DFT code's ε∞ haven't been compared with measurements.", "properties": {"density": {"bar": "met", "least_change_taken_as_resolved": "12%"}, "Young's modulus": {"bar": "missed, with an error in a change of 21% (23% among films), against a bar of 11% and 64% for predicting no change", "least_change_taken_as_resolved": "26%"}, "refractive index": {"bar": "missed, with an error in a change of 4.1% among films, against a bar of 3.5% and 19% for predicting no change", "least_change_taken_as_resolved": "7%"}, "dielectric constant κ": {"bar": "missed, with an error in a change of 37% (45% among films), against a bar of 15% and 90% for predicting no change", "least_change_taken_as_resolved": "57%"}, "mean bond length": {"bar": "missed, with an error in a change of 2.7% among films, against a bar of 2% and 22% for predicting no change", "least_change_taken_as_resolved": "4%"}, "mean coordination number": {"bar": "missed, with an error in a change of 13% (15% among films), against a bar of 10% and 69% for predicting no change", "least_change_taken_as_resolved": "17%"}}}, "atoms_in_the_cell": {"Ga": 9, "In": 5, "O": 55, "Sn": 7, "Zn": 20}, "density_g_per_cm3": 5.591, "youngs_modulus_gpa": 92.681, "mean_coordination": 4.585, "mean_bond_length_angstrom": 1.993, "formation_energy_ev_per_atom": -1.73, "static_dielectric_constant": 11.411, "refractive_index": 2.026, "bulk_modulus_gpa": 93.456, "shear_modulus_gpa": 34.719, "electronic_dielectric_constant": 3.909, "hse06_gap_between_levels_at_gamma_ev": 2.587, "failures": [], "structure_from_the_learned_potential": {"cubic_cell_side_angstrom": 10.796, "positions_angstrom": {"Ga": [[10.678, 6.716, 7.242], [9.262, 1.618, 5.08], [1.176, 2.311, 5.915], [5.65, 8.344, 7.418], [6.69, 0.43, 7.845], [1.979, 10.359, 7.84], [10.32, 9.081, 9.38], [8.945, 3.81, 1.335], [0.675, 1.86, 2.591]], "In": [[7.316, 3.993, 4.166], [1.848, 7.876, 4.663], [7.83, 8.53, 1.279], [4.048, 10.293, 5.313], [0.125, 4.836, 4.067]], "O": [[8.27, 2.349, 0.423], [7.331, 4.215, 6.423], [0.222, 9.059, 4.176], [6.987, 7.148, 10.745], [3.208, 9.152, 3.615], [0.232, 1.351, 4.375], [6.098, 0.645, 9.635], [9.969, 2.972, 6.156], [4.297, 4.162, 6.311], [4.181, 8.039, 0.875], [7.094, 9.449, 7.802], [7.459, 4.337, 9.269], [9.159, 7.452, 2.42], [5.217, 3.415, 3.738], [7.396, 4.424, 2.099], [0.284, 0.691, 1.215], [5.169, 2.965, 0.477], [1.386, 5.962, 7.954], [0.211, 6.624, 5.454], [8.086, 7.862, 5.397], [3.557, 10.761, 0.708], [1.043, 6.309, 2.786], [3.043, 1.447, 5.478], [3.083, 6.367, 5.314], [7.793, 1.893, 8.131], [10.367, 3.373, 2.486], [9.105, 0.165, 6.191], [9.683, 5.207, 0.335], [5.109, 3.181, 8.587], [5.381, 0.832, 6.593], [1.67, 3.868, 4.968], [2.355, 9.391, 6.321], [7.858, 1.934, 4.01], [9.436, 10.639, 9.525], [9.174, 5.781, 7.816], [8.968, 5.231, 4.427], [2.368, 3.114, 10.517], [2.481, 2.063, 2.543], [4.533, 8.801, 8.892], [0.74, 0.724, 7.038], [3.791, 5.846, 10.089], [6.164, 5.899, 4.652], [4.098, 5.464, 2.471], [1.345, 9.611, 9.438], [2.112, 3.106, 7.471], [10.142, 2.819, 8.912], [5.232, 8.653, 5.707], [1.514, 7.22, 0.364], [7.99, 10.535, 1.594], [6.224, 8.708, 2.689], [3.272, 0.719, 8.451], [10.237, 8.465, 7.637], [9.596, 7.896, 10.575], [5.072, 0.374, 3.327], [5.855, 6.644, 8.137]], "Sn": [[3.97, 2.219, 7.176], [4.465, 9.549, 2.165], [6.717, 2.544, 9.941], [8.802, 3.715, 7.736], [5.157, 7.272, 10.048], [4.342, 5.128, 4.455], [10.581, 6.76, 1.232]], "Zn": [[6.368, 7.808, 4.366], [0.282, 10.353, 5.486], [1.135, 3.045, 9.178], [8.373, 6.044, 9.829], [9.797, 1.007, 8.055], [5.513, 4.283, 1.84], [2.339, 4.958, 6.565], [9.654, 7.699, 4.257], [1.62, 10.55, 0.312], [2.877, 6.561, 1.584], [2.061, 6.55, 9.529], [4.402, 10.568, 9.715], [6.993, 0.58, 2.955], [8.028, 6.034, 5.978], [3.388, 1.983, 0.884], [5.799, 4.791, 7.529], [9.254, 0.667, 0.464], [3.945, 3.964, 9.948], [3.904, 2.014, 3.776], [8.63, 9.159, 6.683]]}}, "structure_relaxed_by_dft": {"cubic_cell_side_angstrom": 10.782, "positions_angstrom": {"Ga": [[10.674, 6.7, 7.242], [9.251, 1.628, 5.062], [1.185, 2.307, 5.908], [5.649, 8.324, 7.387], [6.698, 0.415, 7.838], [1.984, 10.328, 7.826], [10.301, 9.068, 9.358], [8.932, 3.812, 1.327], [0.68, 1.845, 2.582]], "In": [[7.304, 4.008, 4.157], [1.838, 7.851, 4.647], [7.816, 8.523, 1.266], [4.042, 10.277, 5.29], [0.13, 4.808, 4.069]], "O": [[8.246, 2.341, 0.434], [7.327, 4.198, 6.413], [0.191, 9.015, 4.201], [6.976, 7.141, 10.719], [3.189, 9.127, 3.594], [0.237, 1.337, 4.371], [6.097, 0.63, 9.635], [9.972, 2.99, 6.143], [4.294, 4.141, 6.303], [4.185, 8.039, 0.854], [7.101, 9.413, 7.811], [7.443, 4.332, 9.264], [9.144, 7.45, 2.408], [5.214, 3.41, 3.729], [7.388, 4.456, 2.09], [0.291, 0.666, 1.209], [5.159, 2.972, 0.479], [1.392, 5.95, 7.982], [0.236, 6.576, 5.458], [8.062, 7.845, 5.397], [3.557, 10.752, 0.705], [1.04, 6.293, 2.789], [3.035, 1.436, 5.475], [3.09, 6.37, 5.328], [7.78, 1.898, 8.128], [10.35, 3.36, 2.486], [9.066, 0.185, 6.192], [9.692, 5.202, 0.325], [5.096, 3.17, 8.584], [5.373, 0.818, 6.593], [1.703, 3.864, 4.95], [2.357, 9.366, 6.299], [7.852, 1.955, 3.982], [9.416, 10.629, 9.508], [9.157, 5.778, 7.817], [8.959, 5.251, 4.415], [2.356, 3.125, 10.529], [2.485, 2.062, 2.543], [4.514, 8.783, 8.856], [0.735, 0.712, 7.032], [3.768, 5.854, 10.088], [6.142, 5.884, 4.653], [4.083, 5.466, 2.474], [1.353, 9.567, 9.421], [2.108, 3.1, 7.469], [10.127, 2.82, 8.906], [5.236, 8.651, 5.675], [1.513, 7.285, 0.392], [7.983, 10.523, 1.6], [6.215, 8.696, 2.67], [3.258, 0.725, 8.451], [10.237, 8.46, 7.608], [9.578, 7.885, 10.557], [5.058, 0.369, 3.327], [5.853, 6.622, 8.117]], "Sn": [[3.967, 2.21, 7.17], [4.457, 9.538, 2.155], [6.699, 2.537, 9.933], [8.79, 3.712, 7.736], [5.151, 7.262, 10.02], [4.316, 5.11, 4.454], [10.571, 6.756, 1.233]], "Zn": [[6.361, 7.784, 4.337], [0.282, 10.328, 5.487], [1.133, 3.06, 9.18], [8.365, 6.043, 9.812], [9.787, 1.011, 8.041], [5.505, 4.299, 1.834], [2.338, 4.959, 6.576], [9.624, 7.618, 4.254], [1.63, 10.513, 0.302], [2.874, 6.562, 1.577], [2.057, 6.64, 9.527], [4.398, 10.544, 9.699], [6.976, 0.601, 2.941], [8.007, 6.027, 5.993], [3.398, 1.986, 0.884], [5.79, 4.772, 7.519], [9.244, 0.669, 0.465], [3.924, 3.976, 9.928], [3.902, 2.018, 3.78], [8.623, 9.154, 6.654]]}}, "run_times": ["r²SCAN response to a field in our DFT code, 4 runs (96 to 99 atoms): 27 to 30 s each on one H100."]}